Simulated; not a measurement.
{"formula": "Mg6RhSn2", "space_group": "P-62m", "property": "relaxed structure and formation energy", "method": {"name": "r²SCAN", "program": "dft", "known_error": "On alloys and other crystals with few anions or none in our tests, it missed measured formation enthalpies by 0.05 eV per atom and volumes by 1.5% on average. Its competing phases and elements may have used any of our builds. Put on one zero, their energies agreed within 0.13 meV per atom in nine of ten, but about one magnetic run in fifty ended in another state."}, "notes": ["A learned potential took the relaxation's first steps, and DFT finished it. No distortion of lower symmetry was looked for, except any that an order of spins or orbitals brings, so the crystal may be unstable against one.", "The values with spin–orbit coupling rest on a further run, with no atom moved. All the others leave it out.", "The hull is built from a list of measured and predicted phases of these elements, in the same method. Most of those were relaxed by a learned potential and then loosely by DFT, which in a few left the potential's cell as it was.", "In our tests the cohesive energies of 22 transition metals missed by 0.4 eV per atom on average, and a compound carries its elements' errors in proportion.", "The states at the Fermi level are averaged over about 0.1 eV.", "A label such as Mg1 counts that element's sites, in the structure's order.", "The formation energy is relative to hcp Mg, fcc Rh and grey Sn.", "Our list of phases has no other structure of this formula, so none was compared.", "r²SCAN puts grey tin, the reference for Sn, about 0.1 eV per atom too far below white tin, the metal (against the real difference in Mehl et al., arXiv:2010.07168). So a metal's formation energy can be about 0.1 eV too high for each Sn atom, as our fit to measured intermetallics also finds, with a wide scatter. That changes its energy above the hull only where elemental Sn is a competing phase."], "values": {"formation_energy_eV_per_atom": -0.277, "energy_above_hull_meV_per_atom": 41, "cohesive_energy_eV_per_atom": 2.75, "band_gap_eV": 0.0, "states_at_fermi_level_per_eV_per_atom": 0.37, "unenhanced_sommerfeld_coefficient_mJ_per_K2_per_mol_of_atoms": 0.87, "density_g_per_cm3": 4.29, "volume_Å3_per_atom": 20.9, "magnetic_order": "none", "formation_energy_with_spin_orbit_eV_per_atom": -0.277, "band_gap_with_spin_orbit_eV": 0.0, "states_at_fermi_level_with_spin_orbit_per_eV_per_atom": 0.37, "dimensions_of_bonding": 3, "is_polar": false, "nearest_neighbours_Å": {"Mg–Rh": 2.64, "Mg–Sn": 3.05}, "neighbours": {"Mg1": "1 Rh at 2.87 Å, 8 Mg (4 at 3.06, 2 at 3.37 and 2 at 3.55 Å) and 4 Sn at 3.08 Å", "Mg2": "2 Rh at 2.64 Å (79° apart), 2 Sn at 3.05 Å and 10 Mg at 3.06 to 3.55 Å", "Rh": "9 Mg (6 at 2.64 and 3 at 2.87 Å)", "Sn": "9 Mg (3 at 3.05 and 6 at 3.08 Å) and 2 Sn at 3.37 Å"}, "shortest_distances_of_other_pairs_Å": {"Rh–Rh": 3.37}, "lowest_mixture_of_other_formulas": [{"formula": "Mg2Sn", "space_group": "Fm-3m", "share_of_atoms": 0.439, "formation_energy_eV_per_atom": -0.26, "structure_is_from": "the Materials Project"}, {"formula": "Mg2RhSn", "space_group": "P6_3/mmc", "share_of_atoms": 0.303, "formation_energy_eV_per_atom": -0.479, "structure_is_from": "OQMD"}, {"formula": "Mg44Rh7", "space_group": "F-43m", "share_of_atoms": 0.258, "formation_energy_eV_per_atom": -0.228, "structure_is_from": "the Materials Project"}], "energy_above_that_mixture_meV_per_atom": 41}, "structure": {"cell": {"a": 8.032, "c": 3.366}, "sites": [["Mg", "3f", 0.3576, 0, 0], ["Mg", "3g", 0.7462, 0, 0.5], ["Rh", "1a", 0, 0, 0], ["Sn", "2d", "1/3", "2/3", 0.5]], "relaxed_in": "r²SCAN", "before_relaxation": {"source": "a calculated one from the Alexandria database", "space_group": "P-62m", "cell": {"a": 8.015, "c": 3.46}, "sites": [["Mg", "3f", 0.3592, 0, 0], ["Mg", "3g", 0.7458, 0, 0.5], ["Rh", "1a", 0, 0, 0], ["Sn", "2d", "1/3", "2/3", 0.5]]}}, "notes_on_the_results": {"notes": ["The relaxed crystal is itself among the listed phases, one from Alexandria.", "No lower state came from starting with parallel or opposed spins."]}, "run_times": {"relaxation_and_ground_state": ["The learned potential PET-MAD, first guess at the structure, which DFT may not use (9 atoms): 12 s on 4 vCPUs (Intel Xeon).", "r²SCAN single point, 8 runs (9 atoms): from 10 s (275 k-points, light settings) to 19 s (275 k-points, spin-polarised, light settings) on 4 vCPUs (AMD EPYC), summing to 2.0 min.", "r²SCAN single point, 3 runs (18 atoms, spin-polarised, light settings): from 16 s (150 k-points) to 27 s (198 k-points) on 16 vCPUs (AMD EPYC), summing to 64 s.", "r²SCAN relaxation (9 atoms, 275 k-points, 5 steps): 21 s on 4 vCPUs (AMD EPYC).", "r²SCAN single point with band energies (9 atoms, 300 k-points, bands at 118 k-points): 13 s on 16 vCPUs (AMD EPYC).", "r²SCAN single point with density of states (9 atoms, 144 k-points, 1,152-point k-mesh for the density of states): 26 s on 4 vCPUs (AMD EPYC).", "r²SCAN+SOC single point with density of states (9 atoms, 144 k-points, 1,152-point k-mesh for the density of states): 21 s on 16 vCPUs (AMD EPYC).", "Together these used 38 vCPU-minutes."]}}